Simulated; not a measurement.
{"formula": "In7GaP8", "space_group": "F-43m", "property": "point defect", "of": {"defect": "Sn on In's site", "site": ["In", "4a", 0, 0, 0]}, "method": {"name": "DD-RSH-CAM supercell at one k-point, with the atoms held where r²SCAN+rVV10 left them after a search in PBEsol, and corrected for its size", "program": "VASP 6.6.1, with our DFT code for the band gap and the permittivities, and pydefect 0.10.1 for the correction", "known_error": "Seventeen donors' levels were 0.19 eV from measured ones on average, but the six deeper than 0.1 eV were 0.4 off and the worst 1.7."}, "notes": ["Charges from +1 to −1 were calculated, in a supercell of 64 atoms whose images lie 11.7 Å apart. There, at one mean-value k-point, away from Γ, VASP relaxed eleven defect structures with PBEsol, and then, with r²SCAN+rVV10, the best at each charge that the defect held. A relaxation stops, often at its first step in the second functional, once it is predicted to gain under 4 meV more in the first or 8 meV in the second, and that gain is counted. One that runs out of steps may have up to 50 meV left. The size correction (after Kumagai and Oba) uses a static permittivity of 12.5. Of two sites it is on the one that is lowest at a charge of +1, by 0.08 eV in PBEsol. Its other charges were started only there, and on another site its levels may differ.", "A DX centre isn't ruled out, since the search has missed that deep state of charge −1 in other such donors. Only the nearest neighbours are listed, so longer bonds may be left out.", "A shallow level's depth isn't the hybrid's own, since the model takes its mass and permittivity from the study in r²SCAN."], "caution": "Some of these results are doubtful; see the notes after them.", "structure": {"cell": {"a": 11.661}, "sites": [["In", "4a", 0, 0, 0], ["In", "24g", 0.0004, 0.25, 0.25], ["Ga", "4b", 0.5, 0.5, 0.5], ["P", "16e", 0.3804, 0.3804, 0.3804], ["P", "16e", 0.875, 0.875, 0.875]], "relaxed_in": "r²SCAN+rVV10", "starting_structure": "an ordered model of a disordered alloy, made by putting other elements into a structure from the Materials Project or the Crystallography Open Database and relaxing it with the learned potential PET-OMat"}, "values": {"host_band_gap_eV": 1.46, "stable_charges": [1, 0], "transition_levels": [{"charges": "+1/0", "above_valence_band_eV": 1.46, "below_conduction_band_eV": 0.0, "kind": "shallow donor"}]}, "ground_state": {"method": "r²SCAN+rVV10", "program": "our DFT code", "energy_above_hull_meV_per_atom": 14, "magnetic_order": "none"}, "notes_on_the_results": {"notes": ["VASP then ran DD-RSH-CAM on two of the defect's structures and on the perfect cell, with the atoms held. Those are the states that were stable in r²SCAN or might become so, and the hybrid hasn't tested any other charge. The valence-band top is the perfect cell's highest level, moved by r²SCAN's step from its k-point to the true top, and the gap of 1.5 eV is DD-RSH-CAM's by our DFT code. DD-RSH-CAM's share of exact exchange falls from 100% at short range to 10% at long range, which is the inverse of the crystal's electronic permittivity, and is half way between at 0.4 Å.", "As the Fermi level rises through the gap, the defect's charge goes from +1 to 0. (+1/0) is shallow: no deeper state of its electron was found, and a hydrogen-like model with a calculated band mass of 0.11 free-electron masses binds it by under 0.01 eV. No negative state was found to be stable in the gap.", "Counting from the valence-band top, the study from r²SCAN+rVV10's energies, in HSE06's gap of 1.4 eV, has (+1/0) shallow, under 0.01 eV from the conduction-band bottom by a hydrogen-like model.", "At a charge of +1, it has 4 P at 2.50 Å, where In had 4 P at 2.52 Å.", "In DD-RSH-CAM some of the charge is in a band at a charge of 0, so that state is left out.", "These further numbers aren't settled. A state at a charge of 0 isn't counted, since some of the charge is in a band. If it is counted, then by DD-RSH-CAM's own states, at +1 and 0, (+1/0) lies 0.47 eV inside the conduction band. The energy of so spread an electron depends on the cell. At its one k-point, the perfect crystal's lowest empty level lies 0.78 eV above the conduction-band bottom, and the electron gains up to 0.16 eV by exchange with itself.", "The remaining notes are on the crystal's structure and ground state.", "At its size, the gap in r²SCAN+rVV10 is typically 20 to 40% too narrow, by our tests, and can be under half the real one."]}, "run_times": {"this_property": ["Our DFT code, r²SCAN DFPT permittivity and Born charges with their ground state (16 atoms, 4×4×4 k-mesh, 6×6×6 k-mesh for the density and further k-points of its own for the field's response): 37 s on 16 vCPUs (AMD EPYC).", "Our DFT code, RPA@r²SCAN dielectric matrix at one q-point with its ground state (16 atoms, 1 k-point, 1,654 empty bands, 150 eV screening cutoff): 19 s on 16 vCPUs (AMD EPYC).", "Our DFT code, DD-RSH-CAM single point (16 atoms, 4×4×4 k-mesh): 44 s on 16 vCPUs (AMD EPYC).", "Our DFT code, r²SCAN single point, 2 runs (16 atoms): 5 s (3×3×3 k-mesh) and 8 s (5×5×5 k-mesh) on 4 vCPUs (AMD EPYC).", "Our DFT code, r²SCAN single point with band energies, 3 runs (16 atoms): from 6 s (3×3×3 k-mesh, bands at 2 k-points) to 12 s (3×3×3 k-mesh, bands at 22 k-points) on 4 vCPUs (AMD EPYC), summing to 28 s.", "Our DFT code, HSE06 single point (16 atoms, 4×4×4 k-mesh): 46 s on 16 vCPUs (AMD EPYC).", "Our DFT code, r²SCAN DFPT Γ-point phonons, permittivity and Born charges with their ground state (16 atoms, 4×4×4 k-mesh, 6×6×6 k-mesh for the density and further k-points of its own for the field's response): 83 s on 16 vCPUs (AMD EPYC).", "pydefect, finite-size charge corrections, 11 runs: 2 to 3 s each on 4 vCPUs (AMD EPYC), summing to 24 s.", "Its runs, timed or not, include those on the perfect crystal, and the semilocal search for the defect's structures."]}}